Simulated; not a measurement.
{"formula": "NiTi2O5", "space_group": "C2/c", "property": "band gap", "method": {"name": "HSE06, without phonons or spin–orbit coupling", "program": "dft", "known_error": "In our tests on 44 magnetic insulators of 3d metals, HSE06 missed the measured gap, mostly an edge of absorption, by 0.7 eV on average, and was usually too wide."}, "notes": ["Whether the gap is direct is judged in the zone of the magnetic cell, which is twice as large as the crystal's primitive cell and folds its bands.", "Excitations within a partly filled d shell can absorb light far below this gap.", "The remaining notes are on the crystal's structure and ground state.", "r²SCAN+U can choose the wrong magnetic order, or give one to a crystal that really has none."], "values": {"band_gap_eV": 3.73, "gap_type": "indirect", "least_direct_gap_eV": 3.81, "sizes_of_the_largest_moments_within_atomic_spheres_μB": {"Ni": 1.71}}, "structure": {"cell": {"a": 10.058, "b": 5.075, "c": 7.018, "beta": 110.77}, "sites": [["Ni", "4a", 0, 0, 0], ["Ti", "8f", 0.1339, 0.4853, 0.2213], ["O", "4e", 0, 0.2134, 0.25], ["O", "8f", 0.0857, 0.3525, 0.945], ["O", "8f", 0.1933, 0.1705, 0.6623]], "relaxed_in": "r²SCAN+U (U = 2.4 eV on Ni and 1.4 eV on Ti)", "starting_structure": "a calculated one from the Open Quantum Materials Database"}, "ground_state": {"method": "r²SCAN+U", "program": "dft", "energy_above_hull_meV_per_atom": 18, "band_gap_eV": 2.77, "magnetic_order": "antiferromagnetic"}, "run_times": {"this_property": ["HSE06 single point with band energies (32 atoms, 24 k-points, bands at 8 k-points, spin-polarised): 89 s on 16 vCPUs (AMD EPYC)."]}}